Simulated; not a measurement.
{"formula": "Ag3ScCl6", "space_group": "R-3", "property": "spin–orbit splittings at the band edges", "method": {"name": "r²SCAN with spin–orbit coupling", "program": "dft", "known_error": "In our tests on 11 semiconductors with no atom heavier than tellurium, r²SCAN's split-off energies were typically 5% under the measured ones (in Carrier and Wei, arXiv:cond-mat/0403409), while its gaps are usually too narrow, and its spin splittings have had only one test against measurement (Sakano et al., arXiv:1205.3005)."}, "notes": ["The bands, and so the gap, were made self-consistent with spin–orbit coupling, with no atom moved.", "The crystal has an inversion, which with time reversal keeps every level twofold, so no band's spins are split.", "Coordinates of k are in the reciprocal axes of the conventional cell.", "The remaining notes are on the crystal's structure and ground state.", "r²SCAN puts Cu's and Ag's filled d levels too high, so such a compound's gap is typically 1 to 2 eV too narrow, and can close."], "structure": {"cell": {"a": 6.806, "c": 17.672}, "sites": [["Ag", "3a", 0, 0, 0], ["Ag", "6c", 0, 0, 0.2929], ["Sc", "3b", 0, 0, 0.5], ["Cl", "18f", 0.0212, 0.3091, 0.5821]], "relaxed_in": "r²SCAN", "starting_structure": "a calculated one, made by putting other elements into a structure from the Materials Project or the Crystallography Open Database and relaxing it with the learned potential PET-OMat"}, "values": {"r²SCAN_gap_without_the_coupling_eV": 3.09, "r²SCAN_gap_with_the_coupling_eV": 3.03, "valence_top_at": "zone-boundary point k = (0, 0, 1.5)", "conduction_bottom_at": "zone-boundary point k = (0, 0.5, 1)", "valence_spin_splitting_meV": 0, "valence_spin_splitting_coefficient_α_eV_Å": 0, "conduction_spin_splitting_meV": 0, "conduction_spin_splitting_coefficient_α_eV_Å": 0}, "ground_state": {"method": "r²SCAN", "program": "dft", "energy_above_hull_meV_per_atom": 14, "magnetic_order": "none"}, "notes_on_the_results": {"notes": ["Without the coupling, neither edge is a threefold level that lies clear of the other bands, so no split-off energy is given."]}, "run_times": {"this_property": ["r²SCAN+SOC single point with band energies (10 atoms, 50 k-points, with a search for the band edges over many further k-points): 6 s on 16 vCPUs (AMD EPYC)."]}}